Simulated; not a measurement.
{"series": "on several surfaces: SiH₃(NiPr₂) dissociates at its bond to NiPr₂", "what_changes": "the surface", "about": "These values are gathered from the members' own records, and the series may have further members that aren't given here. A pair of members is compared in the methods that have both. The methods disagree on it if two put it in opposite orders, each by more than any stated margin, and it's otherwise too close to tell if one is within that margin. Signs are counted likewise. A percentage is null where the mean size is within the margin. Agreement between methods doesn't show that they're right.", "quantities": [{"quantity": "the barrier from the lowest earlier minimum on the surface to the saddle, in eV", "methods_and_checks": [{"for": ["Mo(110), with half a layer of O in threefold hollows (2×1)", "Ru(0001), with a quarter layer of O in hcp hollows (2×2)", "W(110), with half a layer of O in threefold hollows (2×1)", "bare Al(111)", "bare Cu(111)", "bare Ir(111)", "bare Mo(110)", "bare Rh(111)", "bare Ru(0001)", "bare Ta(110)", "bare TiN(100)", "bare W(110)", "bare cubic TaN(100), distorted"], "about": "Plane-wave PAW DFT on slabs in the DFT code, with no zero-point terms. A learned potential proposed the structures, r²SCAN+rVV10 converged them, and any other method is a single point on those. This sort of step missed our check against measurements. Against 10 barriers from the gas to the dissociation of H₂, CH₄ and NH₃ on elemental metals, derived from experiments, r²SCAN+rVV10 was off by 0.34 eV on average (55% of their mean size), and too low in 9. Of 24 differences over 0.3 eV between those cases, r²SCAN+rVV10 had the right sign in 24, and was off by 0.26 eV (35%) on average. Most of the references are for a rigid face, where ours relaxes. That of H₂ on Ru is on the way in from the gas, where ours is a later saddle. No precursor was checked. RPBE has no dispersion term, so can put a state that dispersion binds, as it does a large adsorbed molecule, far too high. The methods' agreement is therefore also counted without it."}, {"for": ["bare AlN(10-10)", "bare GaAs(110)", "bare Ge(100), with buckled dimers (p(2×2))", "bare InAs(110)", "bare InP(110)", "bare monoclinic WO₃(001)", "bare rutile TiO₂(110)", "bare wurtzite ZnO(10-10)"], "about": "Plane-wave PAW DFT on slabs in the DFT code, with no zero-point terms. A learned potential proposed the structures, r²SCAN+rVV10 converged them, and any other method is a single point on those. This sort of step missed our check against measurements. Against 2 measured activation energies of water's and methanol's sticking on Si(001), with zero-point terms added, r²SCAN+rVV10 was off by 0.45 eV on average (123% of their mean size), and too low in each. On the same structures the error was 0.27 eV (74%) in HSE06-D3(BJ), 0.33 eV (92%) in rev-vdW-DF2, 0.15 eV (40%) in RPBE. An apparent activation energy of sticking is only a rough measure of the saddle's energy from the gas. No precursor was checked. RPBE has no dispersion term, so can put a state that dispersion binds, as it does a large adsorbed molecule, far too high. The methods' agreement is therefore also counted without it."}, {"for": ["bare Co(0001)", "bare RuO₂(110)"], "about": "Plane-wave PAW DFT on slabs in the DFT code, with no zero-point terms. A learned potential proposed the structures, r²SCAN+rVV10 converged them, and any other method is a single point on those. This sort of step missed our check against measurements. Against 10 barriers from the gas to the dissociation of H₂, CH₄ and NH₃ on elemental metals, derived from experiments, r²SCAN+rVV10 was off by 0.34 eV on average (55% of their mean size), and too low in 9. Of 24 differences over 0.3 eV between those cases, r²SCAN+rVV10 had the right sign in 24, and was off by 0.26 eV (35%) on average. Most of the references are for a rigid face, where ours relaxes. That of H₂ on Ru is on the way in from the gas, where ours is a later saddle. No precursor was checked. The methods' agreement is therefore also counted without them."}], "members": [{"member": "Mo(110), with half a layer of O in threefold hollows (2×1)", "note": "Its own record lists a doubt. A deeper minimum, in which a bond had already parted, isn't counted. The program warned of one of its states in rev-vdW-DF2 and RPBE.", "r²SCAN+rVV10": 1.64, "rev-vdW-DF2": 1.73, "RPBE": 2.79}, {"member": "Ru(0001), with a quarter layer of O in hcp hollows (2×2)", "note": "Its own record lists a doubt.", "r²SCAN+rVV10": 0.45, "rev-vdW-DF2": 0.64, "RPBE": 1.61}, {"member": "W(110), with half a layer of O in threefold hollows (2×1)", "note": "Its own record lists a doubt.", "r²SCAN+rVV10": 1.57, "rev-vdW-DF2": 1.6, "RPBE": 2.53}, {"member": "bare Al(111)", "note": "Its own record lists a doubt.", "r²SCAN+rVV10": 1.02, "rev-vdW-DF2": 0.79, "RPBE": 1.31}, {"member": "bare AlN(10-10)", "note": "Its own record lists a doubt.", "r²SCAN+rVV10": 0.54, "HSE06-D3(BJ)": 0.54, "rev-vdW-DF2": 0.47, "RPBE": 0.45, "ωB97M-V": 0.61}, {"member": "bare Co(0001)", "note": "No path was found."}, {"member": "bare Cu(111)", "rev-vdW-DF2": 1.21, "RPBE": 1.31}, {"member": "bare GaAs(110)", "note": "Its own record lists a doubt.", "r²SCAN+rVV10": 1.36, "HSE06-D3(BJ)": 1.32, "rev-vdW-DF2": 1.44, "RPBE": 2.06, "ωB97M-V": 1.38}, {"member": "bare Ge(100), with buckled dimers (p(2×2))", "r²SCAN+rVV10": 0.66, "HSE06-D3(BJ)": 0.72, "rev-vdW-DF2": 0.79}, {"member": "bare InAs(110)", "note": "Its own record lists a doubt.", "r²SCAN+rVV10": 1.42, "HSE06-D3(BJ)": 1.4, "rev-vdW-DF2": 1.38, "RPBE": 1.3}, {"member": "bare InP(110)", "note": "Its own record lists a doubt.", "r²SCAN+rVV10": 1.18, "HSE06-D3(BJ)": 1.19, "rev-vdW-DF2": 1.17, "RPBE": 1.15}, {"member": "bare Ir(111)", "note": "No path was found."}, {"member": "bare Mo(110)", "note": "Its own record lists a doubt.", "r²SCAN+rVV10": 0.45, "rev-vdW-DF2": 0.41, "RPBE": 0.43}, {"member": "bare Rh(111)", "note": "No path was found."}, {"member": "bare Ru(0001)", "note": "Other bonds changed too, so its value isn't this step's."}, {"member": "bare RuO₂(110)", "note": "Its own record lists a doubt.", "r²SCAN+rVV10": 0.53, "rev-vdW-DF2": 0.6, "RPBE": 1.68}, {"member": "bare Ta(110)", "note": "Its own record lists a doubt.", "r²SCAN+rVV10": 0.2, "rev-vdW-DF2": 0.2, "RPBE": 0.2}, {"member": "bare TiN(100)", "note": "Its own record lists a doubt. The program warned of one of its states in rev-vdW-DF2 and RPBE.", "r²SCAN+rVV10": 1.35, "rev-vdW-DF2": 1.27, "RPBE": 1.38}, {"member": "bare W(110)", "r²SCAN+rVV10": 0.54, "rev-vdW-DF2": 0.52, "RPBE": 1.32}, {"member": "bare cubic TaN(100), distorted", "note": "Its value was withheld."}, {"member": "bare monoclinic WO₃(001)", "note": "Its value was withheld."}, {"member": "bare rutile TiO₂(110)", "r²SCAN+rVV10": 0.92, "HSE06-D3(BJ)": 0.99, "rev-vdW-DF2": 1.02, "RPBE": 1.95}, {"member": "bare wurtzite ZnO(10-10)", "note": "Other bonds changed too, so its value isn't this step's."}]}, {"quantity": "the largest rise on the whole way from the reactants to the products, any desorption included, in eV", "methods_and_checks": [{"for": ["Mo(110), with half a layer of O in threefold hollows (2×1)", "Ru(0001), with a quarter layer of O in hcp hollows (2×2)", "W(110), with half a layer of O in threefold hollows (2×1)", "bare Al(111)", "bare Cu(111)", "bare Ir(111)", "bare Mo(110)", "bare Rh(111)", "bare Ru(0001)", "bare Ta(110)", "bare TiN(100)", "bare W(110)", "bare cubic TaN(100), distorted"], "about": "Plane-wave PAW DFT on slabs in the DFT code, with no zero-point terms. A learned potential proposed the structures, r²SCAN+rVV10 converged them, and any other method is a single point on those. This sort of step missed our check against measurements. Against 10 barriers from the gas to the dissociation of H₂, CH₄ and NH₃ on elemental metals, derived from experiments, r²SCAN+rVV10 was off by 0.34 eV on average (55% of their mean size), and too low in 9. Of 24 differences over 0.3 eV between those cases, r²SCAN+rVV10 had the right sign in 24, and was off by 0.26 eV (35%) on average. Most of the references are for a rigid face, where ours relaxes. That of H₂ on Ru is on the way in from the gas, where ours is a later saddle. No precursor was checked. RPBE has no dispersion term, so can put a state that dispersion binds, as it does a large adsorbed molecule, far too high. The methods' agreement is therefore also counted without it."}, {"for": ["bare AlN(10-10)", "bare GaAs(110)", "bare Ge(100), with buckled dimers (p(2×2))", "bare InAs(110)", "bare InP(110)", "bare monoclinic WO₃(001)", "bare rutile TiO₂(110)", "bare wurtzite ZnO(10-10)"], "about": "Plane-wave PAW DFT on slabs in the DFT code, with no zero-point terms. A learned potential proposed the structures, r²SCAN+rVV10 converged them, and any other method is a single point on those. This sort of step missed our check against measurements. Against 2 measured activation energies of water's and methanol's sticking on Si(001), with zero-point terms added, r²SCAN+rVV10 was off by 0.45 eV on average (123% of their mean size), and too low in each. On the same structures the error was 0.27 eV (74%) in HSE06-D3(BJ), 0.33 eV (92%) in rev-vdW-DF2, 0.15 eV (40%) in RPBE. An apparent activation energy of sticking is only a rough measure of the saddle's energy from the gas. No precursor was checked. RPBE has no dispersion term, so can put a state that dispersion binds, as it does a large adsorbed molecule, far too high. The methods' agreement is therefore also counted without it."}, {"for": ["bare Co(0001)", "bare RuO₂(110)"], "about": "Plane-wave PAW DFT on slabs in the DFT code, with no zero-point terms. A learned potential proposed the structures, r²SCAN+rVV10 converged them, and any other method is a single point on those. This sort of step missed our check against measurements. Against 10 barriers from the gas to the dissociation of H₂, CH₄ and NH₃ on elemental metals, derived from experiments, r²SCAN+rVV10 was off by 0.34 eV on average (55% of their mean size), and too low in 9. Of 24 differences over 0.3 eV between those cases, r²SCAN+rVV10 had the right sign in 24, and was off by 0.26 eV (35%) on average. Most of the references are for a rigid face, where ours relaxes. That of H₂ on Ru is on the way in from the gas, where ours is a later saddle. No precursor was checked. The methods' agreement is therefore also counted without them."}], "members": [{"member": "Mo(110), with half a layer of O in threefold hollows (2×1)", "note": "Its own record lists a doubt. A deeper minimum, in which a bond had already parted, isn't counted. The program warned of one of its states in rev-vdW-DF2 and RPBE.", "r²SCAN+rVV10": 1.64, "rev-vdW-DF2": 1.73, "RPBE": 2.91}, {"member": "Ru(0001), with a quarter layer of O in hcp hollows (2×2)", "note": "Its own record lists a doubt.", "r²SCAN+rVV10": 0.45, "rev-vdW-DF2": 0.64, "RPBE": 1.61}, {"member": "W(110), with half a layer of O in threefold hollows (2×1)", "note": "Its own record lists a doubt.", "r²SCAN+rVV10": 1.57, "rev-vdW-DF2": 1.6, "RPBE": 2.75}, {"member": "bare Al(111)", "note": "Its own record lists a doubt.", "r²SCAN+rVV10": 1.02, "rev-vdW-DF2": 0.79, "RPBE": 1.49}, {"member": "bare AlN(10-10)", "note": "Its own record lists a doubt.", "r²SCAN+rVV10": 0.54, "HSE06-D3(BJ)": 0.54, "rev-vdW-DF2": 0.47, "RPBE": 0.68, "ωB97M-V": 0.61}, {"member": "bare Co(0001)", "note": "No path was found."}, {"member": "bare Cu(111)", "rev-vdW-DF2": 1.21, "RPBE": 2.36}, {"member": "bare GaAs(110)", "note": "Its own record lists a doubt.", "r²SCAN+rVV10": 1.36, "HSE06-D3(BJ)": 1.32, "rev-vdW-DF2": 1.44, "RPBE": 2.16, "ωB97M-V": 1.38}, {"member": "bare Ge(100), with buckled dimers (p(2×2))", "r²SCAN+rVV10": 0.66, "HSE06-D3(BJ)": 0.72, "rev-vdW-DF2": 0.79, "RPBE": 1.45}, {"member": "bare InAs(110)", "note": "Its own record lists a doubt.", "r²SCAN+rVV10": 1.42, "HSE06-D3(BJ)": 1.4, "rev-vdW-DF2": 1.38, "RPBE": 2.06}, {"member": "bare InP(110)", "note": "Its own record lists a doubt.", "r²SCAN+rVV10": 1.18, "HSE06-D3(BJ)": 1.19, "rev-vdW-DF2": 1.17, "RPBE": 1.87}, {"member": "bare Ir(111)", "note": "No path was found."}, {"member": "bare Mo(110)", "note": "Its own record lists a doubt.", "r²SCAN+rVV10": 0.45, "rev-vdW-DF2": 0.41, "RPBE": 0.43}, {"member": "bare Rh(111)", "note": "No path was found."}, {"member": "bare Ru(0001)", "note": "Other bonds changed too, so its value isn't this step's."}, {"member": "bare RuO₂(110)", "note": "Its own record lists a doubt.", "r²SCAN+rVV10": 0.53, "rev-vdW-DF2": 0.6, "RPBE": 1.68}, {"member": "bare Ta(110)", "note": "Its own record lists a doubt.", "r²SCAN+rVV10": 0.2, "rev-vdW-DF2": 0.2, "RPBE": 0.2}, {"member": "bare TiN(100)", "note": "Its own record lists a doubt. The program warned of one of its states in rev-vdW-DF2 and RPBE.", "r²SCAN+rVV10": 1.35, "rev-vdW-DF2": 1.27, "RPBE": 1.73}, {"member": "bare W(110)", "r²SCAN+rVV10": 0.54, "rev-vdW-DF2": 0.52, "RPBE": 1.32}, {"member": "bare cubic TaN(100), distorted", "note": "Its value was withheld."}, {"member": "bare monoclinic WO₃(001)", "note": "Its value was withheld."}, {"member": "bare rutile TiO₂(110)", "r²SCAN+rVV10": 0.92, "HSE06-D3(BJ)": 0.99, "rev-vdW-DF2": 1.02, "RPBE": 2.25}, {"member": "bare wurtzite ZnO(10-10)", "note": "Other bonds changed too, so its value isn't this step's."}]}, {"quantity": "the saddle's energy from the gas, in eV", "methods_and_checks": [{"for": ["Mo(110), with half a layer of O in threefold hollows (2×1)", "Ru(0001), with a quarter layer of O in hcp hollows (2×2)", "W(110), with half a layer of O in threefold hollows (2×1)", "bare Al(111)", "bare Cu(111)", "bare Ir(111)", "bare Mo(110)", "bare Rh(111)", "bare Ru(0001)", "bare Ta(110)", "bare TiN(100)", "bare W(110)", "bare cubic TaN(100), distorted"], "about": "Plane-wave PAW DFT on slabs in the DFT code, with no zero-point terms. A learned potential proposed the structures, r²SCAN+rVV10 converged them, and any other method is a single point on those. This sort of step missed our check against measurements. Against 10 barriers from the gas to the dissociation of H₂, CH₄ and NH₃ on elemental metals, derived from experiments, r²SCAN+rVV10 was off by 0.34 eV on average (55% of their mean size), and too low in 9. Of 24 differences over 0.3 eV between those cases, r²SCAN+rVV10 had the right sign in 24, and was off by 0.26 eV (35%) on average. Most of the references are for a rigid face, where ours relaxes. That of H₂ on Ru is on the way in from the gas, where ours is a later saddle. No precursor was checked. RPBE has no dispersion term, so can put a state that dispersion binds, as it does a large adsorbed molecule, far too high. The methods' agreement is therefore also counted without it."}, {"for": ["bare AlN(10-10)", "bare GaAs(110)", "bare Ge(100), with buckled dimers (p(2×2))", "bare InAs(110)", "bare InP(110)", "bare monoclinic WO₃(001)", "bare rutile TiO₂(110)", "bare wurtzite ZnO(10-10)"], "about": "Plane-wave PAW DFT on slabs in the DFT code, with no zero-point terms. A learned potential proposed the structures, r²SCAN+rVV10 converged them, and any other method is a single point on those. This sort of step missed our check against measurements. Against 2 measured activation energies of water's and methanol's sticking on Si(001), with zero-point terms added, r²SCAN+rVV10 was off by 0.45 eV on average (123% of their mean size), and too low in each. On the same structures the error was 0.27 eV (74%) in HSE06-D3(BJ), 0.33 eV (92%) in rev-vdW-DF2, 0.15 eV (40%) in RPBE. An apparent activation energy of sticking is only a rough measure of the saddle's energy from the gas. No precursor was checked. RPBE has no dispersion term, so can put a state that dispersion binds, as it does a large adsorbed molecule, far too high. The methods' agreement is therefore also counted without it."}, {"for": ["bare Co(0001)", "bare RuO₂(110)"], "about": "Plane-wave PAW DFT on slabs in the DFT code, with no zero-point terms. A learned potential proposed the structures, r²SCAN+rVV10 converged them, and any other method is a single point on those. This sort of step missed our check against measurements. Against 10 barriers from the gas to the dissociation of H₂, CH₄ and NH₃ on elemental metals, derived from experiments, r²SCAN+rVV10 was off by 0.34 eV on average (55% of their mean size), and too low in 9. Of 24 differences over 0.3 eV between those cases, r²SCAN+rVV10 had the right sign in 24, and was off by 0.26 eV (35%) on average. Most of the references are for a rigid face, where ours relaxes. That of H₂ on Ru is on the way in from the gas, where ours is a later saddle. No precursor was checked. The methods' agreement is therefore also counted without them."}]}, {"quantity": "the adsorption energy, in eV", "methods_and_checks": [{"for": ["Mo(110), with half a layer of O in threefold hollows (2×1)", "Ru(0001), with a quarter layer of O in hcp hollows (2×2)", "W(110), with half a layer of O in threefold hollows (2×1)", "bare Al(111)", "bare Cu(111)", "bare Mo(110)", "bare Ta(110)", "bare TiN(100)", "bare W(110)", "bare cubic TaN(100), distorted"], "about": "Plane-wave PAW DFT on slabs in the DFT code, with no zero-point terms. A learned potential proposed the structures, r²SCAN+rVV10 converged them, and any other method is a single point on those. This sort of step missed our check against measurements. Against 10 barriers from the gas to the dissociation of H₂, CH₄ and NH₃ on elemental metals, derived from experiments, r²SCAN+rVV10 was off by 0.34 eV on average (55% of their mean size), and too low in 9. Of 24 differences over 0.3 eV between those cases, r²SCAN+rVV10 had the right sign in 24, and was off by 0.26 eV (35%) on average. Most of the references are for a rigid face, where ours relaxes. That of H₂ on Ru is on the way in from the gas, where ours is a later saddle. No precursor was checked. RPBE has no dispersion term, so can put a state that dispersion binds, as it does a large adsorbed molecule, far too high. The methods' agreement is therefore also counted without it."}, {"for": ["bare AlN(10-10)", "bare GaAs(110)", "bare Ge(100), with buckled dimers (p(2×2))", "bare InAs(110)", "bare InP(110)", "bare monoclinic WO₃(001)", "bare rutile TiO₂(110)", "bare wurtzite ZnO(10-10)"], "about": "Plane-wave PAW DFT on slabs in the DFT code, with no zero-point terms. A learned potential proposed the structures, r²SCAN+rVV10 converged them, and any other method is a single point on those. This sort of step missed our check against measurements. Against 2 measured activation energies of water's and methanol's sticking on Si(001), with zero-point terms added, r²SCAN+rVV10 was off by 0.45 eV on average (123% of their mean size), and too low in each. On the same structures the error was 0.27 eV (74%) in HSE06-D3(BJ), 0.33 eV (92%) in rev-vdW-DF2, 0.15 eV (40%) in RPBE. An apparent activation energy of sticking is only a rough measure of the saddle's energy from the gas. No precursor was checked. RPBE has no dispersion term, so can put a state that dispersion binds, as it does a large adsorbed molecule, far too high. The methods' agreement is therefore also counted without it."}, {"for": ["bare RuO₂(110)"], "about": "Plane-wave PAW DFT on slabs in the DFT code, with no zero-point terms. A learned potential proposed the structures, r²SCAN+rVV10 converged them, and any other method is a single point on those. This sort of step missed our check against measurements. Against 10 barriers from the gas to the dissociation of H₂, CH₄ and NH₃ on elemental metals, derived from experiments, r²SCAN+rVV10 was off by 0.34 eV on average (55% of their mean size), and too low in 9. Of 24 differences over 0.3 eV between those cases, r²SCAN+rVV10 had the right sign in 24, and was off by 0.26 eV (35%) on average. Most of the references are for a rigid face, where ours relaxes. That of H₂ on Ru is on the way in from the gas, where ours is a later saddle. No precursor was checked. The methods' agreement is therefore also counted without them."}]}, {"quantity": "the reaction energy, in eV"}]}